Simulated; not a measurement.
{"formula": "RbAgYF5", "space_group": "C2/c", "property": "electric field gradients and quadrupole couplings", "method": {"name": "r²SCAN", "program": "dft", "known_error": "In our tests on 74 crystals, 83 quadrupole couplings of various elements lay typically 10% from the measured ones, and within 25% four times in five, though small ones can be far off."}, "notes": ["The gradients are for atoms at rest. Vzz is the tensor's principal value of largest size. A coupling is the size of eQVzz/h, for the isotope's tabulated quadrupole moment Q (Stone, IAEA, INDC(NDS)-0833, 2021). A site's number counts its element's sites in the structure's order.", "The remaining notes are on the crystal's structure and ground state.", "r²SCAN puts Cu's and Ag's filled d levels too high, so such a compound's gap is typically 1 to 2 eV too narrow, and can close."], "structure": {"cell": {"a": 6.988, "b": 10.826, "c": 8.152, "beta": 102.66}, "sites": [["Rb", "4e", 0, 0.3419, 0.25], ["Ag", "4e", 0, 0.6624, 0.25], ["Y", "4a", 0, 0, 0], ["F", "4e", 0, 0.0746, 0.25], ["F", "8f", 0.1009, 0.1796, 0.5946], ["F", "8f", 0.1952, 0.4455, 0.9679]], "relaxed_in": "r²SCAN", "starting_structure": "a calculated one from the Alexandria database"}, "values": {"sites": {"Rb": {"Vzz_1e21_V_per_m2": -4.5, "asymmetry": 0.17, "Vzz_axis": "at 15° to its shortest bond (to F)", "isotope": "87Rb", "quadrupole_coupling_size_MHz": 14.5, "highest_NQR_line_MHz": 7.3}, "Ag": {"Vzz_1e21_V_per_m2": 7.97, "asymmetry": 0.24}, "Y": {"Vzz_1e21_V_per_m2": 5.08, "asymmetry": 0.6}, "F1": {"Vzz_1e21_V_per_m2": 1.87, "asymmetry": 0.56}, "F2": {"Vzz_1e21_V_per_m2": 3.42, "asymmetry": 0.16}, "F3": {"Vzz_1e21_V_per_m2": 4.25, "asymmetry": 0.29}}}, "ground_state": {"method": "r²SCAN", "program": "dft", "energy_above_hull_meV_per_atom": 93, "magnetic_order": "none"}, "run_times": {"this_property": ["r²SCAN single point with electric field gradients (16 atoms, 144 k-points): 8 s on 16 vCPUs (Intel Xeon)."]}}